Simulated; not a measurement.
{"formula": "Ca3RhIn2", "space_group": "C2/c", "property": "relaxed structure and formation energy", "method": {"name": "r²SCAN", "program": "dft", "known_error": "On alloys and other crystals with few anions or none in our tests, it missed measured formation enthalpies by 0.05 eV per atom and volumes by 1.5% on average. Its competing phases and elements may have used any of our builds. Put on one zero, their energies agreed within 0.13 meV per atom in nine of ten, but about one magnetic run in fifty ended in another state."}, "notes": ["A learned potential took the relaxation's first steps, and DFT finished it. No distortion of lower symmetry was looked for, except any that an order of spins or orbitals brings, so the crystal may be unstable against one.", "The hull is built from a list of measured and predicted phases of these elements, in the same method. Most of those were relaxed by a learned potential and then loosely by DFT, which in a few left the potential's cell as it was.", "In our tests the cohesive energies of 22 transition metals missed by 0.4 eV per atom on average, and a compound carries its elements' errors in proportion.", "The states at the Fermi level are averaged over about 0.1 eV.", "A label such as Ca1 counts that element's sites, in the structure's order.", "The formation energy is relative to fcc Ca, fcc Rh and tetragonal In.", "Our list of phases has no other structure of this formula, so none was compared."], "structure": {"cell": {"a": 10.271, "b": 8.799, "c": 7.824, "beta": 113.52}, "sites": [["Ca", "4e", 0, 0.0205, 0.25], ["Ca", "8f", 0.1268, 0.4043, 0.9709], ["Rh", "4e", 0, 0.3223, 0.25], ["In", "8f", 0.1929, 0.2326, 0.6337]], "relaxed_in": "r²SCAN", "before_relaxation": {"source": "a calculated one from the Alexandria database", "space_group": "C2/c", "cell": {"a": 10.309, "b": 8.824, "c": 7.898, "beta": 113.62}, "sites": [["Ca", "4e", 0, 0.0187, 0.25], ["Ca", "8f", 0.127, 0.4032, 0.9709], ["Rh", "4e", 0, 0.3239, 0.25], ["In", "8f", 0.1919, 0.2329, 0.634]]}}, "values": {"formation_energy_eV_per_atom": -0.48, "energy_above_hull_meV_per_atom": 71, "cohesive_energy_eV_per_atom": 3.23, "band_gap_eV": 0.0, "states_at_fermi_level_per_eV_per_atom": 0.42, "unenhanced_sommerfeld_coefficient_mJ_per_K2_per_mol_of_atoms": 1.0, "density_g_per_cm3": 4.64, "volume_Å3_per_atom": 27.01, "magnetic_order": "none", "dimensions_of_bonding": 3, "is_polar": false, "nearest_neighbours_Å": {"Ca–Rh": 2.66, "In–In": 2.79}, "neighbours": {"Ca1": "1 Rh at 2.66 Å, 6 In (2 at 3.34, 2 at 3.42 and 2 at 3.63 Å) and 2 Ca at 3.72 Å", "Ca2": "2 Rh at 2.95 and 3.04 Å, 5 In at 3.14 to 3.70 Å and 4 Ca at 3.28 to 3.72 Å", "Rh": "5 Ca (1 at 2.66, 2 at 2.95 and 2 at 3.04 Å) and 4 In (2 at 2.95 and 2 at 2.97 Å)", "In": "1 In at 2.79 Å, 2 Rh at 2.95 and 2.97 Å and 8 Ca at 3.14 to 3.70 Å"}, "lowest_mixture_of_other_formulas": [{"formula": "Ca3Rh2In2", "space_group": "Pbcm", "share_of_atoms": 0.583, "formation_energy_eV_per_atom": -0.577, "structure_is_from": "Alexandria"}, {"formula": "Ca2In", "space_group": "Pnma", "share_of_atoms": 0.25, "formation_energy_eV_per_atom": -0.468, "structure_is_from": "the Materials Project"}, {"formula": "CaIn", "space_group": "I4/mmm", "share_of_atoms": 0.167, "formation_energy_eV_per_atom": -0.586, "structure_is_from": "the Materials Project"}], "energy_above_that_mixture_meV_per_atom": 71}, "notes_on_the_results": {"notes": ["No lower state came from starting with parallel or opposed spins."]}, "run_times": {"relaxation_and_ground_state": ["The learned potential PET-MAD, first guess at the structure, which DFT may not use (12 atoms): 11 s on 4 vCPUs (AMD EPYC).", "r²SCAN single point, 4 runs (12 atoms): from 10 s (96 k-points, light settings) to 22 s (36 k-points, spin-polarised) on 4 vCPUs (AMD EPYC), summing to 53 s.", "r²SCAN single point, 8 runs: from 13 s (12 atoms, 288 k-points) to 21 s (24 atoms, 48 k-points, spin-polarised, light settings) on 16 vCPUs, summing to 2.1 min.", "r²SCAN relaxation (12 atoms, 120 k-points, 5 steps): 16 s on 16 vCPUs (AMD EPYC).", "r²SCAN single point with band energies (12 atoms, 147 k-points, bands at 216 k-points): 29 s on 16 vCPUs (AMD EPYC).", "Together these used 50 vCPU-minutes."]}}